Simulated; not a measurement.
{"formula": "C4H6FeO6", "space_group": "P2_12_12_1", "property": "surface energy and band edges", "of": {"face": "(0 0 1)", "termination": "H (out of H3O2), with H2O2 (out of H3O2) at 0.64 Å and O at 1.15 Å beneath it as cut"}, "method": {"name": "r²SCAN+U+rVV10 (U = 2.5 eV on Fe) on a slab", "program": "dft"}, "notes": ["The cut isn't flat, but goes round some atoms.", "The cut breaks 5.7 Fe–O (2.11 to 2.20 Å) bonds per nm², besides 2.8 H···O (1.79 Å) hydrogen bonds, for the two new faces together.", "In the slab, the orbitals that have a U started from the crystal's own filling. The free atoms were slightly shaken. The outer ions' other fillings weren't searched, and one may lie lower.", "The slab is bare and stoichiometric. A learned potential (PET-OMat) chose its cut and starting positions, from which r²SCAN+U+rVV10 relaxed it.", "The remaining notes are on the crystal's structure and ground state.", "In our tests on oxides, the gap in r²SCAN with a U missed measured ones by 0.5 eV on average, and was about as often too wide as too narrow.", "r²SCAN+U+rVV10 can choose the wrong magnetic order, or give one to a crystal that really has none."], "caution": "Some of these results are doubtful; see the notes after them.", "structure": {"cell": {"a": 7.857, "b": 8.96, "c": 8.769}, "sites": [["Fe", "4a", 0.0988, 0.0741, 0.3878], ["H", "4a", -0.0044, 0.3394, 0.5328], ["H", "4a", 0.0304, 0.36, 0.3578], ["H", "4a", 0.0965, 0.213, 0.769], ["H", "4a", 0.1309, 0.2425, 0.9653], ["H", "4a", 0.1486, 0.4967, 0.7351], ["H", "4a", 0.2325, 0.5855, 0.9572], ["C", "4a", 0.0895, 0.4446, 0.8351], ["C", "4a", 0.1017, 0.9446, 0.693], ["C", "4a", 0.1525, 0.7228, 0.3189], ["C", "4a", 0.1585, 0.2865, 0.8515], ["O", "4a", 0.077, 0.3147, 0.451], ["O", "4a", 0.0783, 0.8466, 0.3265], ["O", "4a", 0.0783, 0.604, 0.279], ["O", "4a", 0.1241, 0.5313, 0.9666], ["O", "4a", 0.1507, 0.885, 0.8172], ["O", "4a", 0.1996, 0.0044, 0.5988]], "relaxed_in": "r²SCAN+U+rVV10 (U = 2.5 eV on Fe)", "starting_structure": "a measured one from the Crystallography Open Database", "slab": {"atoms": 136, "thickness_A": 17.5, "surface_cell": {"a": 7.86, "b": 8.96, "gamma": 90.0}}}, "values": {"surface_energy_J_per_m2": null, "ionisation_energy_eV": null, "electron_affinity_eV": null}, "ground_state": {"method": "r²SCAN+U+rVV10", "program": "dft", "energy_above_hull_meV_per_atom": 116, "magnetic_order": "antiferromagnetic", "kind_of_order_is_decided_in_this_method": false}, "notes_on_the_results": {"notes": ["Those differ slightly, which adds to the error of any difference between the runs, and can by itself fail a check.", "The slab, or the cell that it's set against, may not have kept the crystal's state of spins and orbitals. So its figures are unreliable, and none is given as a value.", "The remaining notes are on the crystal's structure and ground state.", "The magnetic order is undecided, since the lowest states are too close to rank with confidence.", "The gap depends on the order: in r²SCAN+U+rVV10 and on the same k-points, another state, with a net moment of 4.0 μB per formula unit, has a gap that is 0.10 eV narrower."], "on_the_method": {"known_error": "None applies, since it gives no value."}}, "run_times": {"this_property": ["The learned potential PET-OMat, first guess at the structure, which DFT may not use (68 atoms): 33 s on 4 vCPUs (AMD EPYC).", "The learned potential PET-OMat, screening and relaxations of candidate slabs, 6 runs: from 11 s (at most 96 atoms) to 18 min (at most 200 atoms, 6 faces) on 16 vCPUs, summing to 33 min.", "r²SCAN+U+rVV10 relaxation in a fixed cell, 6 runs (spin-polarised): from 2.0 min (68 atoms, 3×3×3 k-mesh, 7 steps) to 15 min (204 atoms, 4 k-points, cell with vacuum, 13 steps) on 16 vCPUs, summing to 38 min.", "r²SCAN+U+rVV10 single point, 7 runs (spin-polarised): from 32 s (68 atoms, 3×3×3 k-mesh) to 2.9 min (136 atoms, 9 k-points, cell with vacuum) on 16 vCPUs, summing to 12 min.", "r²SCAN+U+rVV10 relaxation in a fixed cell, with its SCF unconverged (136 atoms, 6 k-points, spin-polarised, cell with vacuum): 49 min on 16 vCPUs (Intel Xeon).", "r²SCAN+U+rVV10 relaxation in a fixed cell (136 atoms, 6 k-points, spin-polarised, cell with vacuum, 11 steps): 4.6 h on 32 vCPUs (Intel Xeon).", "r²SCAN+U+rVV10 single point with band energies, 2 runs (spin-polarised): 32 s (68 atoms, 3×3×3 k-mesh, bands at 1 k-point) and 6.7 min (204 atoms, 6 k-points, bands at 17 k-points, cell with vacuum) on 16 vCPUs (AMD EPYC).", "HSE06 single point with band energies (68 atoms, 3×3×3 k-mesh, bands at 2 k-points, spin-polarised): 6.8 min on 32 vCPUs (Intel Xeon).", "Together these used 188 vCPU-hours.", "These runs were for 3 cuts of its faces together."]}}